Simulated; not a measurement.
{"formula": "La2Rh4ZnSb3", "space_group": "P-4m2", "property": "magnetic moments under pressure", "method": {"name": "r²SCAN, from cells of slightly less and more volume with the shape and atoms relaxed, at 0 K", "program": "dft", "known_error": "In our tests of r²SCAN on three strongly magnetic metals, the net moment's fall with pressure was within 12% of the measured one in two of them, but three times too small in YFe₂, and in 29 crystals whose d ln m/d ln V was 1 or more, another meta-GGA found no magnetic order in half, and typically differed by a factor of two in the rest."}, "notes": ["The values leave out spin–orbit coupling.", "The remaining notes are on the crystal's structure and ground state.", "The magnetic orders were compared without spin–orbit coupling, which is strong on Rh, and can change which is lowest."], "caution": "Some of these results are doubtful; see the notes after them.", "structure": {"cell": {"a": 4.453, "c": 10.568}, "sites": [["La", "2g", 0, 0.5, 0.2553], ["Rh", "1a", 0, 0, 0], ["Rh", "1b", 0.5, 0.5, 0], ["Rh", "2g", 0, 0.5, 0.6225], ["Zn", "1c", 0.5, 0.5, 0.5], ["Sb", "1d", 0, 0, 0.5], ["Sb", "2g", 0, 0.5, 0.866]], "relaxed_in": "r²SCAN", "starting_structure": "a calculated one from the Alexandria database"}, "values": {"log_moment_slope_with_log_volume": null, "hydrostatic_bulk_modulus_GPa": 120}, "ground_state": {"method": "r²SCAN", "program": "dft", "energy_above_hull_meV_per_atom": 0, "magnetic_order": "antiferromagnetic", "kind_of_order_is_decided_in_this_method": false}, "notes_on_the_results": {"notes": ["With 2% less and more volume (steps of 0.02 in ln V), and the shape and atoms relaxed, in the same magnetic order, the pressure changes by +2.48 and −2.34 GPa, which is a bulk modulus of 120 GPa. Each 1% of volume changes a by 0.45% and c by 0.09%.", "The integral of the spin density's size, which is 0.08 μB per atom, changes by −18.51% when squeezed and by +10.28% when stretched. Those make no single slope, as where the spin state changes. The squeezed side alone gives a d ln m/d ln V of 9.25 and the stretched side 5.14, and neither counts as a result.", "The remaining notes are on the crystal's structure and ground state.", "The magnetic order is undecided, since the lowest states are too close to rank with confidence. DFT often gives a metal weak moments that the real one lacks, so this one's may not be real."]}, "run_times": {"this_property": ["r²SCAN relaxation in a fixed cell, 7 runs (20 atoms, 256 k-points, spin-polarised): from 84 s (1 step) to 3.5 min (4 steps) on 16 vCPUs (AMD EPYC), summing to 17 min."]}}